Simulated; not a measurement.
{"formula": "CsCaCuH4", "space_group": "P2_1/m", "property": "spin–orbit splittings at the band edges", "method": {"name": "r²SCAN with spin–orbit coupling", "program": "dft", "known_error": "In our tests on 11 semiconductors with no atom heavier than tellurium, r²SCAN's split-off energies were typically 5% under the measured ones (in Carrier and Wei, arXiv:cond-mat/0403409), while its gaps are usually too narrow, and its spin splittings have had only one test against measurement (Sakano et al., arXiv:1205.3005)."}, "notes": ["The bands, and so the gap, were made self-consistent with spin–orbit coupling, with no atom moved.", "The crystal has an inversion, which with time reversal keeps every level twofold, so no band's spins are split.", "Coordinates of k are in the reciprocal axes of the conventional cell.", "The remaining notes are on the crystal's structure and ground state.", "The gap in r²SCAN is typically 20 to 30% too narrow, by our tests."], "values": {"r²SCAN_gap_without_the_coupling_eV": 2.55, "r²SCAN_gap_with_the_coupling_eV": 2.54, "valence_top_at": "near k = (0.5, 0.08, 0)", "conduction_bottom_at": "Γ", "valence_spin_splitting_meV": 0, "valence_spin_splitting_coefficient_α_eV_Å": 0, "conduction_spin_splitting_meV": 0, "conduction_spin_splitting_coefficient_α_eV_Å": 0}, "structure": {"cell": {"a": 5.255, "b": 5.468, "c": 8.066, "beta": 98.73}, "sites": [["Cs", "2e", 0.2436, 0.25, 0.4047], ["Ca", "2e", 0.7178, 0.25, 0.9823], ["Cu", "2e", 0.1932, 0.25, 0.8323], ["H", "2e", 0.1871, 0.25, 0.0323], ["H", "2e", 0.9049, 0.25, 0.7314], ["H", "4f", 0.3673, 0.0154, 0.7985]], "relaxed_in": "r²SCAN", "starting_structure": "a guess, made by putting other elements into another crystal's structure, and relaxing or resizing it with learned potentials"}, "ground_state": {"method": "r²SCAN", "program": "dft", "energy_above_hull_meV_per_atom": 0, "magnetic_order": "none"}, "notes_on_the_results": {"notes": ["Without the coupling, neither edge is a threefold level that lies clear of the other bands, so no split-off energy is given."]}, "run_times": {"this_property": ["r²SCAN+SOC single point with band energies (14 atoms, 48 k-points, with a search for the band edges over many further k-points): 8 s on 16 vCPUs (AMD EPYC)."]}}